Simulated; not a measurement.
{"formula": "PdTe2", "space_group": "P-3m1", "property": "surface energy and work function", "of": {"face": "(0 1 -1 1)", "termination": "Te, with Pd at 0.20 Å beneath it as cut"}, "method": {"name": "r²SCAN+rVV10 on a slab", "program": "dft", "known_error": "In our r²SCAN tests, work functions were 0.2 eV too low on average and up to 0.7 (37 faces of 16 crystals), and five elements' mean surface energies within 21% of measurement; compounds' are untested."}, "notes": ["The surface stress is rough: in our test on one face of a metal, it went from 0.8 to 1.9 N/m with the mesh and the thickness.", "Layers, chains or molecules can stay where the learned potential left them, with forces under the limit, so the outer atoms' moves are unsure.", "The cut breaks 7.9 Pd–Te (2.71 Å) bonds per nm², for the two new faces together.", "The slab is bare and stoichiometric. A learned potential (PET-OMat) chose its cut and starting positions, from which r²SCAN+rVV10 relaxed it. A reconstruction may have been missed, and no other thickness was tried.", "The values leave out spin–orbit coupling."], "values": {"surface_energy_J_per_m2": 0.6, "work_function_eV": 4.63, "tensile_surface_stress_averaged_over_directions_N_per_m": -0.6, "outer_atoms_move_out_from_slab_middle_A": {"Te": -0.2}}, "structure": {"cell": {"a": 4.052, "c": 5.162}, "sites": [["Pd", "1a", 0, 0, 0], ["Te", "2d", "1/3", "2/3", 0.2658]], "relaxed_in": "r²SCAN+rVV10", "starting_structure": "a measured one from the Crystallography Open Database", "slab": {"atoms": 15, "thickness_A": 14.5, "surface_cell": {"a": 4.05, "b": 6.56, "gamma": 108.0}}}, "ground_state": {"method": "r²SCAN+rVV10", "program": "dft", "energy_above_hull_meV_per_atom": 0, "magnetic_order": "none"}, "run_times": {"this_property": ["The learned potential PET-OMat, first guess at the structure, which DFT may not use (3 atoms): 12 s on 4 vCPUs (Intel Xeon).", "The learned potential PET-OMat, screening and relaxations of candidate slabs, 3 runs (at most 112 atoms): from 24 s (1 face) to 78 s (12 faces) on 16 vCPUs (AMD EPYC), summing to 2.2 min.", "r²SCAN+rVV10 relaxation in a fixed cell, 3 runs (cell with vacuum): from 24 s (9 atoms, 81 k-points, 3 steps) to 3.1 min (15 atoms, 81 k-points, 7 steps) on 16 vCPUs, summing to 4.8 min.", "r²SCAN+rVV10 single point, 4 runs: from 8 s (3 atoms, 2,548 k-points) to 2.3 min (3 atoms, 4,508 k-points) on 4 vCPUs, summing to 3.9 min.", "r²SCAN+rVV10 single point, 2 runs (cell with vacuum): 26 s (12 atoms, 154 k-points) and 45 s (15 atoms, 196 k-points) on 16 vCPUs (AMD EPYC).", "Together these used 2.5 vCPU-hours.", "These runs were for 3 cuts of its faces together."]}}